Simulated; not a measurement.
{"formula": "LiGdNiPb", "space_group": "F-43m", "property": "Bader charges", "method": {"name": "r²SCAN, with Bader's analysis of the density", "program": "our DFT code", "known_error": "In our tests on over 100 crystals, our DFT code's and VASP's mean charges of an element differed by 0.01 e in the median, and by about 0.3 e at most, in perchlorates, where our DFT code's match a calculation with all the electrons."}, "notes": ["A Bader charge is not an oxidation state: in a salt it's usually smaller, and in an alloy it also counts how the atoms share the space.", "Our own script averages the atoms' charges, and gives any maximum of the density on a bond between two like atoms of a non-metal or metalloid to those atoms.", "The values leave out spin–orbit coupling.", "The remaining notes are on the crystal's structure and ground state.", "Without spin–orbit coupling, the gap in r²SCAN of a compound of Pb, Bi or Po can be far wider than the real one, as it is in PbTe and Bi₂Te₃.", "r²SCAN can choose the wrong magnetic order, or give one to a crystal that really has none."], "values": {"mean_charges_e": {"Li": 0.84, "Gd": 1.26, "Ni": -0.9, "Pb": -1.19}, "mean_basin_volumes_Å3": {"Li": 3.5, "Gd": 18.9, "Ni": 19.2, "Pb": 31.6}}, "structure": {"cell": {"a": 6.645}, "sites": [["Li", "4a", 0, 0, 0], ["Gd", "4c", 0.25, 0.25, 0.25], ["Ni", "4b", 0.5, 0.5, 0.5], ["Pb", "4d", 0.75, 0.75, 0.75]], "relaxed_in": "r²SCAN", "starting_structure": "a calculated one from the Alexandria database"}, "ground_state": {"method": "r²SCAN", "program": "our DFT code", "energy_above_hull_meV_per_atom": 73, "magnetic_order": "antiferromagnetic"}, "run_times": {"this_property": ["Our DFT code, r²SCAN single point with Bader charges (8 atoms, 256 k-points, spin-polarised): 64 s on 4 vCPUs (Intel Xeon)."]}}